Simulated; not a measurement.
{"formula": "Ba3Zr2O7", "space_group": "I4/mmm", "property": "point defect", "of": {"defect": "Nb on Zr's site"}, "method": {"name": "HSE06 supercell at one k-point, with the atoms held where r²SCAN left them after a search in PBEsol, and corrected for its size", "program": "VASP 6.6.1, with our DFT code for the band gap and the permittivities, and pydefect 0.10.1 for the correction", "known_error": "Twenty donors' levels were 0.13 eV from measured ones on average, but the eight deeper than 0.1 eV were 0.3 off and the worst 1.2."}, "notes": ["Charges from +1 to −1 were calculated, in a supercell of 108 atoms whose images lie 12.6 Å apart. There, at one mean-value k-point, away from Γ, VASP relaxed eleven defect structures with PBEsol, and then, with r²SCAN, the best at each charge that the defect held. A relaxation stops, often at its first step in the second functional, once it is predicted to gain under 4 meV more in the first or 8 meV in the second, and that gain is counted. One that runs out of steps may have up to 50 meV left. The size correction (after Kumagai and Oba) uses a static permittivity of 24 to 45 by axis.", "VASP then ran HSE06 on four of the defect's structures and on the perfect cell, with the atoms held. Those are the states that were stable in r²SCAN or might become so, with any other spin that lay lowest in PBEsol but that neither of the two could hold, and the hybrid hasn't tested any other charge. The valence-band top is the perfect cell's highest level, moved by r²SCAN's step from its k-point to the true top, and the gap of 4.7 eV is HSE06's by our DFT code.", "Where Nb has a partly filled d or f shell, its levels are less sure, since its structures and spins come from semilocal functionals, and a hybrid too can misplace such a shell.", "Each charge's spin was chosen at a k-point that splits degenerate levels, and in PBEsol unless another came close there, so a higher one may be the true one. Only the nearest neighbours are listed, so longer bonds may be left out.", "The remaining notes are on the crystal's structure and ground state.", "The gap in r²SCAN is typically 20 to 30% too narrow, by our tests."], "caution": "Some of these results are doubtful; see the notes after them.", "structure": {"cell": {"a": 4.204, "c": 21.853}, "sites": [["Ba", "2a", 0, 0, 0], ["Ba", "4e", 0, 0, 0.186], ["Zr", "4e", 0, 0, 0.4027], ["O", "2b", 0, 0, 0.5], ["O", "4e", 0, 0, 0.307], ["O", "8g", 0, 0.5, 0.0962]], "relaxed_in": "r²SCAN", "starting_structure": "a calculated one from the Materials Project"}, "values": {"host_band_gap_eV": 4.68, "stable_charges": [1, 0, -1], "further_charges_may_be_stable": true, "transition_levels": [{"charges": "+1/0", "above_valence_band_eV": 3.77, "below_conduction_band_eV": 0.91}, {"charges": "0/-1", "above_valence_band_eV": 4.51, "below_conduction_band_eV": 0.17}]}, "ground_state": {"method": "r²SCAN", "program": "our DFT code", "energy_above_hull_meV_per_atom": 0, "magnetic_order": "none"}, "notes_on_the_results": {"notes": ["As the Fermi level rises through the gap, the defect's charge goes from +1 to 0, then −1. (+1/0) lies 3.77 eV above the valence-band top and 0.91 eV below the conduction-band bottom. (0/−1) lies 4.51 eV above the valence-band top and 0.17 eV below the conduction-band bottom.", "Counting from the valence-band top, the study from r²SCAN's energies, in the same gap, has (+1/0) at 3.52 eV. That study's energy at a charge of 0 isn't plain r²SCAN's, whose self-interaction tends to spread a carrier. The trapped electron's energy is taken from its orbital, as calculated in the same structure without that carrier. Not all of that study's levels are settled.", "At a charge of +1, it has 6 O at 2.00 to 2.04 Å, where Zr had 6 O at 2.09 to 2.13 Å. At a charge of 0, with one unpaired electron and 83% of the atoms' spin on one Nb, it has 6 O at 2.00 to 2.11 Å, where Zr had 6 O at 2.09 to 2.13 Å. At a charge of −1, with two unpaired electrons and 80% of the atoms' spin on one Nb, it has 6 O at 2.12 Å, where Zr had 6 O at 2.09 to 2.13 Å.", "With self-interaction taken out, the study in r²SCAN traps an electron 1.16 eV from the conduction-band bottom, at a charge of 0. Methods can differ by half an eV or more on such a carrier, even on one structure.", "No starting structure put a second electron into the first one's distortion, so a state with two may lie lower than any here, which would deepen its level or add one.", "HSE06 often makes so wide a gap too narrow, by a few tenths of an eV or, in the widest, by over 2 eV, so levels may lie further from one edge or both than is given, and one just inside the true gap may be missed."]}, "run_times": {"this_property": ["Our DFT code, r²SCAN single point (12 atoms, 64 k-points): 7 s on 4 vCPUs (Intel Xeon 6975P-C).", "Our DFT code, HSE06 single point with band energies (12 atoms, 25 k-points, bands at 5 k-points): 49 s on 16 vCPUs (AMD EPYC).", "Our DFT code, r²SCAN single point with band energies (12 atoms, 147 k-points, bands at 4 k-points): 11 s on 4 vCPUs (AMD EPYC).", "Our DFT code, r²SCAN DFPT Γ-point phonons, permittivity and Born charges with their ground state (12 atoms, 64 k-points, further k-points of its own for the field's response): 58 s on 4 vCPUs (AMD EPYC).", "pydefect, finite-size charge corrections, 20 runs: 2 to 6 s each on 4 vCPUs, summing to 58 s.", "Its runs, timed or not, include those on the perfect crystal, and the semilocal search for the defect's structures."]}}